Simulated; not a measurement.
{"formula": "Cu3Mn4ThO12", "space_group": "Im-3", "property": "relaxed structure and formation energy", "method": {"name": "r²SCAN+U (U = 1.7 eV on Mn)", "program": "our DFT code", "known_error": "On oxides and halides with a U in our tests, it missed measured formation enthalpies by 0.03 eV per atom and volumes by 1% on average. Its competing phases and elements may have used one too. Put on one zero, their energies agreed within 0.13 meV per atom in nine of ten, but about one magnetic run in fifty ended in another state."}, "notes": ["A learned potential took the relaxation's first steps, and DFT finished it. No distortion of lower symmetry was looked for, except any that an order of spins or orbitals brings, so the crystal may be unstable against one.", "The values with spin–orbit coupling rest on a further run, with no atom moved and the spins started along c. All the others leave it out. In our tests on ThN and ThTe, the coupling raised the formation energy by 0.01 eV per atom in our DFT code, but by 0.06 and 0.03 in VASP.", "The hull is built from a list of measured and predicted phases of these elements, in the same method. Most of those were relaxed by a learned potential and then loosely by DFT, which in a few left the potential's cell as it was.", "The energies of the metals with a U, and of O₂, F₂ and Cl₂, each have a shift that is fitted to measured formation enthalpies.", "The states at the Fermi level are averaged over about 0.1 eV.", "The formation energy is relative to fcc Cu, Mn's fitted energy, fcc Th and O₂'s fitted energy.", "Our list of phases has no other structure of this formula, so none was compared.", "r²SCAN binds monovalent Cu in oxides too weakly against divalent Cu and the metal, by about 0.1 eV for each Cu atom in our test against measurement. So it makes Cu₂O unstable against CuO and Cu, though the real one is stable.", "Thorium has no stable isotope, so this crystal is radioactive.", "r²SCAN+U can choose the wrong magnetic order, or give one to a crystal that really has none."], "caution": "Some of these results are doubtful; see the notes after them.", "values": {"formation_energy_eV_per_atom": -1.956, "energy_above_hull_meV_per_atom": 6, "band_gap_eV": 0.0, "states_at_fermi_level_per_eV_per_atom": 0.2, "unenhanced_sommerfeld_coefficient_mJ_per_K2_per_mol_of_atoms": 0.47, "density_g_per_cm3": 6.94, "volume_Å3_per_atom": 9.98, "magnetic_order": "ferrimagnetic", "kind_of_order_is_decided_in_this_method": true, "net_moment_μB_per_formula_unit": 11.0, "formation_energy_with_spin_orbit_eV_per_atom": -1.955, "band_gap_with_spin_orbit_eV": 0.0, "states_at_fermi_level_with_spin_orbit_per_eV_per_atom": 0.2, "dimensions_of_bonding": 3, "is_polar": false, "nearest_neighbours_Å": {"Mn–O": 1.95, "Cu–O": 1.97, "Th–O": 2.55}, "neighbours": {"Cu": "8 O (4 at 1.97 and 4 at 2.81 Å) [CuO₄ square, angles 82 to 98°; 4 more O at 3.24 Å]", "Mn": "6 O at 1.95 Å [MnO₆ octahedron]", "Th": "12 O at 2.55 Å [ThO₁₂ icosahedron]", "O": "2 Mn at 1.95 Å, 2 Cu at 1.97 and 2.81 Å and 1 Th at 2.55 Å"}, "shortest_distances_of_other_pairs_Å": {"Cu–Mn": 3.19, "Mn–Th": 3.19, "Cu–Cu": 3.68, "Cu–Th": 3.68, "Mn–Mn": 3.68}, "lowest_mixture_of_other_formulas": [{"formula": "Mn2ThO6", "space_group": "P-31m", "share_of_atoms": 0.45, "formation_energy_eV_per_atom": -2.677, "structure_is_from": "our own calculations"}, {"formula": "CuO", "space_group": "C2/c", "share_of_atoms": 0.3, "formation_energy_eV_per_atom": -0.845, "structure_is_from": "the Materials Project"}, {"formula": "Mn2O3", "space_group": "Pbca", "share_of_atoms": 0.25, "formation_energy_eV_per_atom": -2.018, "structure_is_from": "the Materials Project"}], "energy_above_that_mixture_meV_per_atom": 6}, "measured": ["Measured at an unlisted temperature: a = 7.359 Å (Deschizeaux et al., Journal of Solid State Chemistry, 1976; COD 1008192). The relaxed volume is 0.1% larger. In the measured cell, the relaxed fractional coordinates put every atom within 0.01 Å of its measured place.", "Measured: saturation moment per atom 0.47 μB (perovskite-like, powder, neutron diffraction).", "Measured: saturation moment per atom 0.645 μB (distorted perovskite, NaMn7O12 type, 4.2 K, magnetisation isotherms).", "Measured: saturation moment per atom 0.45 μB.", "Measured: volume 9.96 Å³/atom (diffraction)."], "structure": {"cell": {"a": 7.362}, "sites": [["Cu", "6b", 0, 0.5, 0.5], ["Mn", "8c", 0.25, 0.25, 0.25], ["Th", "2a", 0, 0, 0], ["O", "24g", 0, 0.1765, 0.2986]], "relaxed_in": "r²SCAN+U (U = 1.7 eV on Mn)", "before_relaxation": {"source": "a measured one from the Crystallography Open Database", "space_group": "Im-3", "cell": {"a": 7.359}, "sites": [["Cu", "6b", 0, 0.5, 0.5], ["Mn", "8c", 0.25, 0.25, 0.25], ["Th", "2a", 0, 0, 0], ["O", "24g", 0, 0.1771, 0.2988]]}}, "notes_on_the_results": {"notes": ["The relaxed crystal is itself among the listed phases, one from the Materials Project, and the Materials Project or the COD lists a sample in its space group.", "The Mn ions lie on a symmetry axis and, by a rough count from the net moment, may have their d level partly filled, and no run started from a Jahn–Teller distortion that alternates from ion to ion. So r²SCAN+U could have missed a gap that needs such a distortion, or an order of the orbitals or charges.", "Occupations of the d shells' natural orbitals, out of 1 for each spin, with U = 1.7 eV on Mn: Mn, majority 0.99 × 3, 0.64 × 2 and minority 0.24 × 2, 0.11, 0.09 × 2.", "The electrons with a U may settle in several states, and this is the lowest that a search found in this cell.", "The crystal comes out as a metal with its U, which suits insulators: a U favours moments, and an order of charges or orbitals that would open a gap can be missed."]}, "run_times": {"relaxation_and_ground_state": ["Our DFT code, r²SCAN+U single point, 10 runs (20 atoms, spin-polarised): from 9 s (3×3×3 k-mesh, light settings) to 22 s (6×6×6 k-mesh, light settings) on 4 vCPUs (AMD EPYC), summing to 2.4 min.", "Our DFT code, r²SCAN+U single point, 14 runs (spin-polarised): from 16 s to 97 s (both of those: 20 atoms, 6×6×6 k-mesh, light settings) on 16 vCPUs (AMD EPYC), summing to 8.9 min.", "Our DFT code, r²SCAN+U search for the lowest filling of the orbitals, 2 runs (20 atoms, 3×3×3 k-mesh, spin-polarised, light settings): 11 to 49 s each on 4 vCPUs (AMD EPYC).", "Our DFT code, r²SCAN+U single point, 4 runs (20 atoms, 4×4×4 k-mesh, spin-polarised): 42 to 50 s each on 4 vCPUs (AMD EPYC), summing to 3.1 min.", "Our DFT code, r²SCAN+U relaxation, 6 runs (20 atoms, 6×6×6 k-mesh, spin-polarised): from 18 s (5 steps) to 2.2 min (14 steps) on 16 vCPUs (AMD EPYC), summing to 6.2 min.", "Our DFT code, r²SCAN+U single point with band energies, 3 runs (20 atoms, 8×8×8 k-mesh, spin-polarised): from 14 s (bands at 14 k-points) to 24 s (bands at 90 k-points) on 16 vCPUs (AMD EPYC), summing to 53 s.", "Our DFT code, r²SCAN+U single point with density of states (20 atoms, 5×5×5 k-mesh, 10×10×10 k-mesh for the density of states, spin-polarised): 12 s on 16 vCPUs (AMD EPYC).", "Our DFT code, r²SCAN+U+SOC single point with density of states (20 atoms, 5×5×5 k-mesh, 10×10×10 k-mesh for the density of states): 7.2 min on 16 vCPUs (AMD EPYC).", "Together these used 6.6 vCPU-hours."]}}